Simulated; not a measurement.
{"formula": "LaZn3", "space_group": "Pmmn", "property": "orbital make-up of the electronic states", "method": {"name": "r²SCAN, with Löwdin's projections of the states", "program": "our DFT code", "known_error": "In our tests on 61 crystals, our DFT code and VASP agreed within 0.05 eV on a centre and 1 point on a share nine times in ten, but another choice of orbitals often changes a share by 10 to 60% of itself, and typically moves a centre by 0.1 eV, or by 0.3 for an early metal's d and 0.7 for a metal's p."}, "notes": ["Our DFT code projects the states on free atoms' orbitals, made orthogonal by Löwdin's method, and our own script averages over energy, so counts and shares are approximate.", "A shell's centre is the mean energy of the middle 80% of its filled states, over all its element's atoms, and its marks are the means around their 10% and 90% points. Its count includes its share of the bonds, so a formally empty shell has one too.", "In our tests against measurement (in arXiv:1505.05245 and arXiv:2007.11150), r²SCAN put the d states of Zn and Cd 1.6 to 3.2 eV too high.", "Energies are from the Fermi level, and states are counted down to −12 eV, or −17 for La 5d and Zn 3d. A shell may have gaps between its marks, so its centre is a mean and needn't be a level. Weight in a distant band can pull a mark far out, and the centre too.", "Densities of states are of both spins, and are converged to about 5%, except beside narrow peaks and in dips. Those at the Fermi level are averaged over about 0.1 eV, so beside a steep edge they take in its tail.", "The d shell of La is wide enough to take in part of the neighbours' states, so its weight in the filled states and at the Fermi level can be too high.", "The f shell of La is empty in the free atom, so its count is mixed in from other states, and its weight in the filled states and at the Fermi level depends much on the projection."], "caution": "Some of these results are doubtful; see the notes after them.", "structure": {"origin_choice": 2, "cell": {"a": 4.285, "b": 6.479, "c": 5.98}, "sites": [["La", "2a", 0.25, 0.25, 0.1138], ["Zn", "2b", 0.25, 0.75, 0.3153], ["Zn", "4e", 0.25, 0.0334, 0.6269]], "relaxed_in": "r²SCAN", "starting_structure": "a calculated one from the Alexandria database"}, "values": {"filled_shells": {"La 5d": {"electrons_per_atom": 2.8, "centre_eV": -1.56, "lower_mark_eV": -5.5, "upper_mark_eV": -0.2}, "La 4f": {"electrons_per_atom": 0.1, "centre_eV": -1.29, "lower_mark_eV": -5.1, "upper_mark_eV": -0.1}, "Zn 3d": {"electrons_per_atom": 10.0, "centre_eV": -7.38, "lower_mark_eV": -7.9, "upper_mark_eV": -6.9}}, "states_at_the_fermi_level_per_eV_per_atom": 0.63, "mean_states_per_eV_per_atom_in_ranges_from_the_fermi_level": {"−1.5 to 0 eV": 0.55, "−0.3 to 0 eV": 0.65, "0 to 0.3 eV": 0.65, "0 to 1.5 eV": 0.48}, "shares_at_the_fermi_level_percent": {"La 5d": 55, "La 4f": 5, "Zn 3d": 1, "the rest": 40}, "states_at_the_fermi_level_per_eV_per_atom_of_its_element": {"La 5d": 1.39, "La 4f": 0.12, "Zn 3d": 0.01}}, "ground_state": {"method": "r²SCAN", "program": "our DFT code", "energy_above_hull_meV_per_atom": 41, "magnetic_order": "none"}, "notes_on_the_results": {"notes": ["Within 1.5 eV of the Fermi level the density of states, per eV and atom and averaged over about 0.1 eV, is highest (0.68) at +0.25 eV. It stays above half of that from −1.33 to +1.08 eV. Within 1.5 eV of the Fermi level it is lowest (0.25) at +1.40 eV.", "The rest of the states lies in shells that aren't named, such as most elements' outer s, or in no orbital, as between the atoms. At the Fermi level it is so large that the named shells are a poor description. Most metals' empty p shells aren't projected on, so their neighbours' counts and shares take in part of that weight.", "The remaining notes are on the crystal's structure and ground state.", "Another structure of this formula, one built by analogy with a form of PrZn₃, in space group Cmcm, lies 20 meV per atom below the crystal."]}, "run_times": {"this_property": ["Our DFT code, r²SCAN single point with density of states (8 atoms, 288 k-points, 1,650-point k-mesh for the density of states): 32 s on 16 vCPUs (Intel Xeon)."]}}